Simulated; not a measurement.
{"formula": "Ba4AgIn3", "space_group": "P4/mmm", "property": "Bader charges", "method": {"name": "r²SCAN, with Bader's analysis of the density", "program": "our DFT code", "known_error": "In our tests on over 100 crystals, our DFT code's and VASP's mean charges of an element differed by 0.01 e in the median, and by about 0.3 e at most, in perchlorates, where our DFT code's match a calculation with all the electrons."}, "notes": ["Sites are numbered by element in the order of the structure's list, and are given only where an element's atoms differ by 0.05 e or more.", "A Bader charge is not an oxidation state: in a salt it's usually smaller, and in an alloy it also counts how the atoms share the space.", "Our own script averages the atoms' charges, and gives any maximum of the density on a bond between two like atoms of a non-metal or metalloid to those atoms."], "caution": "Some of these results are doubtful; see the notes after them.", "values": {"mean_charges_e": null}, "structure": {"cell": {"a": 4.207, "c": 17.023}, "sites": [["Ba", "2g", 0, 0, 0.1205], ["Ba", "2g", 0, 0, 0.3738], ["Ag", "1c", 0.5, 0.5, 0], ["In", "1d", 0.5, 0.5, 0.5], ["In", "2h", 0.5, 0.5, 0.2477]], "relaxed_in": "r²SCAN", "starting_structure": "a calculated one from the Alexandria database"}, "ground_state": {"method": "r²SCAN", "program": "our DFT code", "energy_above_hull_meV_per_atom": 56, "magnetic_order": "antiferromagnetic", "kind_of_order_is_decided_in_this_method": false}, "notes_on_the_results": {"notes": ["A run for this analysis departs from the ground state's: a moment differs by 0.23 μB. So one of the two isn't converged, or they are in different states. For that reason its figures, which follow, don't count as the crystal's values.", "Bader charges, in e, as each element's mean: Ba +1.12, Ag −1.09 and In −1.13.", "Where an element's atoms differ, their charges by site are: In1 −1.07 and In2 −1.15.", "The atoms' regions have mean volumes, in Å³, of: Ba 31.2, Ag 40.3 and In 45.4.", "The remaining notes are on the crystal's structure and ground state.", "The magnetic order is undecided, since the lowest states are too close to rank with confidence. Only some starts reach its moments, and DFT often gives such a metal moments that the real one lacks, so this one's may not be real."]}, "run_times": {"this_property": ["Our DFT code, r²SCAN single point with Bader charges, 2 runs (16 atoms, 144 k-points, spin-polarised): 2.2 to 3.4 min each on 16 vCPUs (AMD EPYC)."]}}